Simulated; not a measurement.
{"formula": "LiCdPS4", "space_group": "I-4", "property": "electric field gradients and quadrupole couplings", "method": {"name": "r²SCAN", "program": "dft", "known_error": "In our tests on 74 crystals, 83 quadrupole couplings of various elements lay typically 10% from the measured ones, and within 25% four times in five, though small ones can be far off."}, "notes": ["The gradients are for atoms at rest. Vzz is the tensor's principal value of largest size. A coupling is the size of eQVzz/h, for the isotope's tabulated quadrupole moment Q (Stone, IAEA, INDC(NDS)-0833, 2021).", "The remaining notes are on the crystal's structure and ground state.", "The gap in r²SCAN is typically 20 to 30% too narrow, by our tests."], "structure": {"cell": {"a": 6.003, "c": 9.154}, "sites": [["Li", "2a", 0, 0, 0], ["Cd", "2b", 0, 0, 0.5], ["P", "2c", 0, 0.5, 0.25], ["S", "8g", 0.2, 0.2839, 0.1367]], "relaxed_in": "r²SCAN", "starting_structure": "a calculated one, made by putting other elements into a structure from the Materials Project or the Crystallography Open Database and relaxing it with the learned potential PET-OMat"}, "values": {"sites": {"Li": {"Vzz_1e21_V_per_m2": 0.033, "asymmetry": 0.0, "Vzz_axis": "along c", "isotope": "7Li", "quadrupole_coupling_size_MHz": 0.032, "highest_NQR_line_MHz": 0.016}, "Cd": {"Vzz_1e21_V_per_m2": 4.64, "asymmetry": 0.0}, "P": {"Vzz_1e21_V_per_m2": 0.25, "asymmetry": 0.0}, "S": {"Vzz_1e21_V_per_m2": 18.5, "asymmetry": 0.43, "isotope": "33S", "quadrupole_coupling_size_MHz": 31.0, "highest_NQR_line_MHz": 16.0}}}, "ground_state": {"method": "r²SCAN", "program": "dft", "energy_above_hull_meV_per_atom": 0, "magnetic_order": "none"}, "run_times": {"this_property": ["r²SCAN single point with electric field gradients (7 atoms, 6×6×6 k-mesh): 10 s on 4 vCPUs (Intel Xeon)."]}}